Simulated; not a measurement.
{"formula": "CuZn3InS5", "space_group": "P1", "property": "surface energy and band edges", "of": {"face": "(0 1 -1)", "terminations": ["CuS, with ZnS at 0.37 Å beneath it as cut", "ZnS, with ZnS at 0.47 Å and S at 1.20 Å beneath it as cut"]}, "method": {"name": "r²SCAN on a slab", "program": "dft"}, "notes": ["The cut breaks 7.8 Zn–S (2.31 to 2.34 Å) and 1.6 Cu–S (2.31 Å) bonds per nm², for the two new faces together.", "The slab's two sides differ, so its energy and stress are their means, and any pair of numbers is in the order of the terminations.", "The slab is bare and stoichiometric. A learned potential (PET-OMat) chose its cut.", "The remaining notes are on the crystal's structure and ground state.", "r²SCAN puts Cu's and Ag's filled d levels too high, so such a compound's gap is typically 0.6 to 1.1 eV too narrow, and can close."], "caution": "Some of these results are doubtful; see the notes after them.", "structure": {"cell": {"a": 6.321, "b": 6.658, "c": 10.172, "alpha": 109.11, "beta": 90.02, "gamma": 89.97}, "sites": [["Cu", "1a", 0, 0, 0], ["Cu", "1a", 0.4993, 0.8712, 0.3973], ["Zn", "1a", 0.0033, 0.2028, 0.4015], ["Zn", "1a", 0.4972, 0.265, 0.2067], ["Zn", "1a", 0.496, 0.4629, 0.5892], ["Zn", "1a", 0.4987, 0.6697, 0.0017], ["Zn", "1a", 0.9903, 0.4022, 0.7944], ["Zn", "1a", 0.9972, 0.7995, 0.598], ["In", "1a", 0.499, 0.0616, 0.7994], ["In", "1a", 0.9978, 0.5984, 0.1997], ["S", "1a", 0.3627, 0.9988, 0.0099], ["S", "1a", 0.3657, 0.4143, 0.7971], ["S", "1a", 0.3674, 0.7907, 0.5868], ["S", "1a", 0.3694, 0.1957, 0.3999], ["S", "1a", 0.3907, 0.6001, 0.2006], ["S", "1a", 0.8624, 0.88, 0.4077], ["S", "1a", 0.8675, 0.2478, 0.1984], ["S", "1a", 0.8677, 0.6714, 0.9895], ["S", "1a", 0.8672, 0.4698, 0.5974], ["S", "1a", 0.8913, 0.0678, 0.8014]], "relaxed_in": "r²SCAN", "starting_structure": "a calculated one from the Materials Project", "slab": {"atoms": 60, "thickness_A": 18.9, "surface_cell": {"a": 6.32, "b": 10.17, "gamma": 90.0}}}, "values": {"mean_surface_energy_J_per_m2": null, "ionisation_energy_eV": null, "electron_affinity_eV": null}, "ground_state": {"method": "r²SCAN", "program": "dft", "energy_above_hull_meV_per_atom": 11, "magnetic_order": "none"}, "notes_on_the_results": {"notes": ["As cut, the slab has an electric field inside, from a polar cut or from charge that passes between its sides, and it wasn't relaxed. Another termination of this face needn't have one. Such a field tilts a slab's levels, and makes its energy depend on its thickness. So its figures are unreliable, and none is given as a value."], "on_the_method": {"known_error": "None applies, since it gives no value."}}, "run_times": {"this_property": ["The learned potential PET-OMat, first guess at the structure, which DFT may not use (20 atoms): 6 s on 4 vCPUs (AMD EPYC).", "The learned potential PET-OMat, screening and relaxations of candidate slabs, 6 runs (at most 128 atoms): from 62 s (1 face) to 9.1 min (19 faces) on 16 vCPUs (AMD EPYC), summing to 19 min.", "r²SCAN single point, 32 runs: from 17 s (20 atoms, 48 k-points) to 15 min (100 atoms, 36 k-points, cell with vacuum) on 16 vCPUs (Intel Xeon), summing to 1.8 h.", "r²SCAN single point, 2 runs (20 atoms, 32 k-points): 30 to 31 s each on 4 vCPUs (Intel Xeon 6975P-C).", "r²SCAN single point (20 atoms, 120 k-points): 34 s on 16 vCPUs (Intel Xeon).", "r²SCAN relaxation in a fixed cell, 5 runs (cell with vacuum): from 47 s (80 atoms, 3 k-points, 4 steps) to 5.0 min (100 atoms, 18 k-points, 4 steps) on 16 vCPUs (Intel Xeon), summing to 13 min.", "HSE06 single point (20 atoms, 36 k-points): 39 s on 32 vCPUs (AMD EPYC).", "r²SCAN single point with band energies, 2 runs: 13 s (20 atoms, 36 k-points, bands at 1 k-point) and 5.5 min (120 atoms, 8 k-points, bands at 11 k-points, cell with vacuum) on 16 vCPUs (Intel Xeon).", "r²SCAN single point with band energies (20 atoms, 24 k-points, bands at 1 k-point): 32 s on 4 vCPUs (Intel Xeon).", "HSE06 single point, 2 runs (cell with vacuum): 3.2 min (80 atoms, 2 k-points) and 15 min (60 atoms, 8 k-points) on 16 vCPUs (Intel Xeon).", "Together these used 44 vCPU-hours.", "These runs were for 11 cuts of its faces together."]}}